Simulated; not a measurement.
{"formula": "LaPd3", "space_group": "Pm-3m", "property": "relaxed structure and ground state", "method": {"name": "MS2", "program": "VASP 6.6.1", "in_general": "The crystal is relaxed with density functional theory in VASP, a plane-wave PAW code, using MS2, a meta-GGA functional, with spin. DFT starts from a learned potential's guess (PET-MAD or PET-OMat) where that lies near the starting structure, and from the starting structure too where the guess goes far. A few collinear magnetic orders are tried wherever a moment survives, and the relaxation keeps the starting symmetry unless such an order lowers it. All this is at 0 K, for perfectly ordered crystals, without zero-point energy, spin–orbit coupling, a Hubbard U or long-range dispersion forces. VASP gives the energies, forces and stresses, and our own optimiser moves the atoms and the cell, with the stress corrected for the finite cutoff. In our tests, runs on one structure settled in states up to 0.17 eV per atom apart, and volumes were up to 8% too small."}, "values": {"volume_Å3_per_atom": 18.0, "density_g_per_cm3": 10.57, "formation_energy_eV_per_atom": -0.755, "band_gap_eV": 0.0, "magnetic_order": "none"}, "structure": {"cell": {"a": 4.16}, "sites": [["La", "1a", 0, 0, 0], ["Pd", "3c", 0, 0.5, 0.5]], "relaxed_in": "MS2", "starting_structure": "a measured one from the Crystallography Open Database", "before_relaxation": {"space_group": "Pm-3m", "cell": {"a": 4.228}, "sites": [["La", "1a", 0, 0, 0], ["Pd", "3c", 0, 0.5, 0.5]]}}, "measured": ["Measured at an unlisted temperature: a = 4.228 Å (Croft and Levine, Journal of Applied Physics 53, 2122, 1982; COD 1523422). The relaxed volume is 4.8% smaller."], "notes_on_the_results": {"notes": ["Relaxed LaPd₃: space group Pm-3m, 4 atoms in the primitive cell, 18.00 Å³ per atom, 10.57 g/cm³", "Neighbours: La has 12 Pd at 2.94 Å [cuboctahedron]. Pd has 4 La at 2.94 Å and 8 Pd at 2.94 Å [cuboctahedron].", "Formation energy: −0.755 eV per atom, from double hcp La (space group P6_3/mmc) and fcc Pd (space group Fm-3m, ferromagnetic in MS2, unlike the real metal).", "Magnetism: no moments. No lower state came from starting with parallel spins.", "Band gap (MS2): none, so it is a metal. The density of states at the Fermi level, averaged over about 0.1 eV, is 0.23 per eV per atom."]}, "run_times": {"this_calculation": ["VASP, MS2 single point, 3 runs (4 atoms, light settings): from 33 s (54 k-points, spin-polarised) to 1.8 min (500 k-points, spin-polarised) on 4 vCPUs, summing to 3.3 min.", "The learned potential PET-OMat, finite-difference Hessian to precondition DFT's relaxation, 2 runs (4 atoms): 10 to 12 s each on 4 vCPUs (AMD EPYC).", "VASP, MS2 relaxation (4 atoms, 256 k-points, 3 steps): 1.9 min on 4 vCPUs (Intel Xeon).", "VASP, MS2 relaxation (4 atoms, 1,458 k-points, 3 steps): 2.0 min on 16 vCPUs (AMD EPYC).", "VASP, MS2 single point with band energies (4 atoms, 686 k-points, bands at 78 k-points): 2.4 min on 4 vCPUs (Intel Xeon).", "Together these used 64 vCPU-minutes."]}}